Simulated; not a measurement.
{"material": "amorphous SiO₂/largely crystalline HfO₂ with an oxide layer of Ac, at 10.9×10¹⁴ cations/cm²", "family": "thinner and thicker dipole layers between amorphous silica and largely crystalline hafnia", "design": {"dopant": "Ac", "codopant": null, "share": 50, "cations": 12}, "added_cations_1e14_per_cm2": {"Ac": 10.88}, "method": "Learned potentials made this structure. NEP89 quenched the two films, and PET-MAD relaxed them, and then, with every mass set to 25 u, melted the middle of the stack at 5000 K, held it at 3200 K for 4.5 ps, cooled it to 1400 K in 9 ps and then to 100 K, and relaxed it. r²SCAN at 500 eV (PAW, Γ point, dipole correction) then relaxed it for up to 12 steps, towards 0.12 eV/Å. Atoms tagged 0 stayed where the potentials put them, and those tagged 2 moved as one body. The undoped stacks' and crystalline oxides' values were calculated beforehand in the DFT code, with the same PAW files. A threshold shift is the vacuum step of a blank, which is the same stack with a layer of HfO₂, less this stack's. The blank's layer has as many cations as this one. What HSE06 adds to the blank is taken from a blank with eight. No cell was tested for whether bonds still join the silica to the hafnia.", "check_against_measurements": "At this dose the method failed its check. With La, Al and Y, mean shifts from the blank were 0.37 V off, where predicting no shift gives 0.29, though the three came out in the measured order. From the stack with no layer, which wasn't the check's zero, they were 0.20 V off. The measured values were interpolated or scaled from other doses, and the other elements and quantities are unchecked at this one. No measured shift was compared for Ac.", "limits": "There is no silicon channel, gate metal or fixed charge, and the layer was put at the interface by hand. The potentials have no explicit long-range electrostatics. PET-MAD's energies favour large dipoles more than r²SCAN's do, so it probably exaggerates differences between layers. The slab's free faces can set its gap. The melt's height is fixed by an assumed volume for each oxide, which the added thickness mostly repeats.", "note": "This is one small glass. Its step scatters from glass to glass by 0.6 to 1.2 V, depending on the layer, so only the mean of many is a prediction. A state's shares are as the DFT code divides it among the atoms, and another division would give other shares.", "zero_of_the_shifts": "The blank only adds HfO₂ to HfO₂, which should shift nothing, yet its vacuum step lies 0.41 ± 0.05 V from that of the stack with no layer, for an unknown cause. So the zero of these shifts is unsure by about that much, and those from the blank were mostly more negative than the measured ones.", "threshold_shift_of_all_cells_V": {"mean": -0.761, "standard_error": 0.081, "cells": 127, "mean_from_the_stack_with_no_layer": -0.349}, "r2SCAN": {"vacuum_step_hafnia_less_silica_eV": -1.02, "slab_gap_eV": 3.569, "highest_filled_state_shares": {"Si": 0.02, "O": 0.94, "Hf": 0.01, "Ac": 0.03}, "lowest_empty_state_shares": {"Si": 0.0, "O": 0.43, "Hf": 0.57, "Ac": 0.0}, "threshold_shift_V": -0.832, "largest_force_left_eV_per_angstrom": 0.104, "dopants": {"Ac": {"effective_coordination_number": 6.1, "oxygen_bond_angstrom": 2.571, "share_of_its_oxygens_on_Si": 0.52, "share_of_its_oxygens_on_Hf": 0.48}}, "Si_O_Si_bridges": 37, "oxygens_on_one_Si": 22, "O_O_bonds": 0}, "structure_from_the_learned_potentials": {"cell_angstrom": [10.5, 10.5, 32.0], "elements": "Si O O O O O O Si O Si O O Si O Si Si O O O O O O O Si O Si Si Si O Si O O Si O Si O O O Si Si O O O O O O Si Si O O O O O O Si Si O O O O O Si Si O O O O Si O Si O Si Hf O O Hf O O Hf Hf Hf O O Hf O O Hf O O O O O O Hf Hf O O Hf O O O O O O O O Hf O O Hf O O Hf Hf O O Hf O O O O O O Hf O Hf O O O Hf O O O Hf Hf Hf Hf O O O O O Hf Hf Ac Ac Ac O O O Ac O O Ac Ac O O O O O O Ac O Ac O Ac Ac O Ac O O O Ac O", "tags": "111010101010111010011001010101100011111010010110000111001101001101000001211112221112221121212212111211121112221221221211222121111212212121212222111111111111111111111111111111", "positions_angstrom": [[8.745, 4.878, 11.89], [4.801, 0.413, 11.696], [4.34, 9.652, 16.576], [4.388, 4.452, 6.315], [2.075, 9.281, 11.737], [7.135, 4.186, 6.248], [2.394, 1.398, 12.046], [8.097, 5.47, 6.623], [0.781, 5.149, 17.888], [2.338, 1.19, 6.059], [6.774, 1.323, 9.975], [5.652, 2.505, 7.692], [5.13, 6.98, 9.761], [6.68, 6.608, 10.162], [9.701, 7.698, 15.775], [0.326, 8.301, 8.684], [0.733, 10.425, 13.536], [5.387, 7.601, 8.292], [7.51, 8.94, 7.226], [9.196, 2.665, 17.583], [4.149, 5.695, 10.168], [2.685, 3.723, 8.027], [7.8, 0.941, 7.816], [0.644, 3.458, 10.967], [9.202, 10.196, 5.67], [4.335, 3.879, 13.497], [0.176, 9.542, 6.002], [4.671, 8.11, 16.184], [9.549, 5.746, 5.922], [3.879, 1.662, 11.374], [3.343, 10.221, 13.93], [5.148, 8.707, 6.031], [6.307, 1.23, 8.464], [0.181, 9.492, 7.616], [2.65, 8.197, 10.689], [3.773, 5.31, 12.84], [9.817, 8.655, 9.902], [4.284, 8.161, 10.562], [7.305, 5.282, 9.375], [5.132, 10.328, 6.287], [8.506, 6.403, 12.406], [1.743, 5.409, 6.087], [5.978, 4.854, 8.529], [2.142, 4.103, 11.191], [0.517, 6.892, 7.894], [3.468, 1.933, 9.799], [3.067, 5.428, 11.366], [0.481, 6.482, 6.32], [0.49, 7.967, 5.534], [2.345, 2.781, 5.602], [3.814, 0.568, 5.742], [1.447, 2.242, 17.53], [1.87, 8.436, 9.313], [10.241, 4.796, 11.195], [2.765, 4.144, 6.457], [6.256, 7.944, 6.962], [7.813, 4.381, 10.61], [10.184, 0.893, 16.047], [8.501, 5.274, 8.198], [4.5, 2.944, 12.174], [6.557, 0.323, 5.624], [7.849, 10.387, 6.555], [0.046, 2.365, 16.708], [10.296, 2.298, 11.716], [1.267, 0.123, 5.43], [0.835, 2.652, 9.522], [5.297, 0.058, 7.913], [2.272, 2.344, 8.772], [1.971, 1.234, 7.643], [5.749, 4.013, 7.138], [7.004, 6.656, 6.343], [2.198, 0.008, 12.835], [10.036, 2.212, 26.135], [5.044, 0.597, 21.761], [6.923, 6.105, 19.814], [0.523, 5.709, 22.364], [0.178, 3.395, 15.457], [3.638, 3.961, 26.562], [2.195, 7.46, 25.04], [4.786, 5.709, 26.128], [5.478, 5.611, 18.407], [7.201, 9.306, 20.669], [3.765, 1.196, 19.417], [10.034, 5.712, 26.144], [6.036, 5.71, 24.543], [6.078, 0.459, 26.509], [0.858, 2.378, 22.414], [2.584, 3.555, 22.936], [8.886, 7.463, 26.57], [6.208, 1.172, 18.153], [8.889, 0.468, 26.57], [2.362, 0.708, 22.921], [8.887, 3.96, 26.565], [4.785, 9.207, 26.134], [1.005, 9.426, 22.355], [0.785, 9.205, 24.558], [1.721, 9.955, 18.124], [2.278, 5.605, 19.105], [5.006, 3.326, 21.635], [0.829, 3.963, 26.508], [7.227, 7.584, 22.751], [5.529, 3.645, 18.932], [9.522, 5.997, 21.19], [3.313, 9.208, 24.746], [9.675, 0.077, 19.308], [1.715, 7.498, 22.852], [0.195, 8.811, 19.145], [8.565, 2.213, 24.746], [0.829, 0.462, 26.508], [7.451, 7.462, 25.037], [1.086, 2.47, 20.472], [3.638, 7.46, 26.561], [10.036, 9.211, 26.145], [8.138, 7.377, 20.839], [8.564, 9.214, 24.759], [3.31, 5.71, 24.745], [8.61, 0.298, 21.19], [0.792, 2.211, 24.553], [10.272, 3.94, 22.753], [7.494, 0.246, 22.921], [0.784, 5.714, 24.557], [3.316, 2.209, 24.752], [6.079, 3.966, 26.509], [5.687, 1.982, 19.965], [3.638, 0.458, 26.565], [6.06, 9.307, 22.425], [4.553, 8.22, 21.706], [7.007, 1.086, 15.144], [3.586, 4.967, 17.577], [7.452, 0.463, 25.042], [7.605, 1.822, 20.502], [8.563, 5.713, 24.756], [6.078, 7.456, 26.504], [1.83, 1.184, 19.204], [7.449, 3.963, 25.037], [4.176, 2.035, 22.812], [4.784, 2.21, 26.141], [10.258, 0.646, 22.342], [6.038, 2.216, 24.558], [9.9, 8.741, 21.304], [0.828, 7.462, 26.518], [6.039, 9.206, 24.552], [2.2, 3.96, 25.036], [2.201, 0.459, 25.038], [9.284, 1.786, 13.878], [8.947, 5.008, 18.354], [4.356, 5.805, 22.112], [6.686, 4.877, 16.877], [0.525, 7.44, 14.828], [4.139, 6.305, 19.802], [7.204, 5.931, 14.662], [8.63, 8.432, 14.774], [1.821, 7.505, 19.069], [1.901, 5.224, 15.696], [9.922, 8.349, 12.549], [9.115, 7.568, 19.047], [1.961, 5.317, 21.058], [10.153, 8.691, 16.985], [5.742, 4.074, 14.255], [2.147, 6.783, 11.381], [1.755, 9.831, 20.569], [8.152, 0.161, 17.319], [3.349, 3.437, 14.701], [5.928, 10.108, 13.563], [5.372, 7.487, 17.537], [1.848, 9.564, 15.814], [5.331, 2.74, 16.493], [5.671, 7.959, 14.894], [9.045, 0.694, 10.166], [3.224, 7.396, 15.905], [9.091, 6.27, 16.235], [8.479, 3.985, 13.195], [3.894, 8.931, 19.397], [8.455, 10.36, 12.298]]}, "structure_after_r2SCAN": {"cell_angstrom": [10.5, 10.5, 32.0], "elements": "Si O O O O O O Si O Si O O Si O Si Si O O O O O O O Si O Si Si Si O Si O O Si O Si O O O Si Si O O O O O O Si Si O O O O O O Si Si O O O O O Si Si O O O O Si O Si O Si Hf O O Hf O O Hf Hf Hf O O Hf O O Hf O O O O O O Hf Hf O O Hf O O O O O O O O Hf O O Hf O O Hf Hf O O Hf O O O O O O Hf O Hf O O O Hf O O O Hf Hf Hf Hf O O O O O Hf Hf Ac Ac Ac O O O Ac O O Ac Ac O O O O O O Ac O Ac O Ac Ac O Ac O O O Ac O", "tags": "111010101010111010011001010101100011111010010110000111001101001101000001211112221112221121212212111211121112221221221211222121111212212121212222111111111111111111111111111111", "positions_angstrom": [[8.737, 4.787, 11.886], [4.792, 0.267, 11.56], [4.296, 9.282, 16.617], [4.388, 4.452, 6.315], [2.099, 9.176, 11.754], [7.135, 4.186, 6.248], [2.415, 1.302, 11.965], [8.097, 5.47, 6.623], [0.85, 4.716, 17.801], [2.338, 1.19, 6.059], [6.748, 1.35, 9.967], [5.652, 2.505, 7.692], [5.12, 6.923, 9.744], [6.677, 6.587, 10.152], [9.733, 7.428, 15.72], [0.326, 8.301, 8.684], [0.748, 10.337, 13.487], [5.387, 7.601, 8.292], [7.51, 8.94, 7.226], [9.349, 2.232, 17.612], [4.155, 5.627, 10.13], [2.685, 3.723, 8.027], [7.8, 0.941, 7.816], [0.635, 3.376, 10.956], [9.202, 10.196, 5.67], [4.33, 3.724, 13.404], [0.176, 9.542, 6.002], [4.632, 7.785, 16.073], [9.549, 5.746, 5.922], [3.906, 1.544, 11.296], [3.376, 10.188, 13.902], [5.148, 8.707, 6.031], [6.307, 1.23, 8.464], [0.181, 9.492, 7.616], [2.65, 8.132, 10.672], [3.759, 5.181, 12.791], [9.81, 8.604, 9.886], [4.281, 8.085, 10.554], [7.309, 5.262, 9.385], [5.132, 10.328, 6.287], [8.476, 6.304, 12.383], [1.743, 5.409, 6.087], [5.978, 4.854, 8.529], [2.131, 4.029, 11.145], [0.517, 6.892, 7.894], [3.482, 1.889, 9.736], [3.062, 5.348, 11.323], [0.481, 6.482, 6.32], [0.49, 7.967, 5.534], [2.345, 2.781, 5.602], [3.814, 0.568, 5.742], [1.586, 1.754, 17.422], [1.88, 8.434, 9.291], [10.232, 4.713, 11.186], [2.765, 4.144, 6.457], [6.256, 7.944, 6.962], [7.801, 4.325, 10.589], [10.245, 0.533, 15.966], [8.501, 5.274, 8.198], [4.537, 2.839, 12.055], [6.557, 0.323, 5.624], [7.849, 10.387, 6.555], [0.153, 1.971, 16.669], [10.314, 2.202, 11.698], [1.267, 0.123, 5.43], [0.818, 2.626, 9.482], [5.297, 0.058, 7.913], [2.272, 2.344, 8.772], [1.971, 1.234, 7.643], [5.749, 4.013, 7.138], [7.004, 6.656, 6.343], [2.218, -0.056, 12.811], [10.087, 1.706, 26.067], [5.124, 0.126, 21.73], [6.95, 5.686, 19.747], [0.596, 5.182, 22.278], [0.222, 3.039, 15.448], [3.689, 3.455, 26.494], [2.246, 6.954, 24.972], [4.837, 5.203, 26.06], [5.512, 5.218, 18.306], [7.276, 8.834, 20.62], [3.777, 0.796, 19.463], [10.085, 5.205, 26.076], [6.087, 5.204, 24.475], [6.129, -0.047, 26.441], [0.898, 1.875, 22.341], [2.597, 3.079, 22.897], [8.937, 6.956, 26.502], [6.184, 0.751, 18.088], [8.94, -0.038, 26.502], [2.405, 0.221, 22.871], [8.938, 3.454, 26.497], [4.836, 8.701, 26.066], [1.044, 8.928, 22.266], [0.836, 8.699, 24.49], [1.789, 9.523, 18.103], [2.337, 5.178, 18.993], [5.027, 2.878, 21.594], [0.88, 3.457, 26.44], [7.278, 7.092, 22.716], [5.53, 3.244, 18.855], [9.536, 5.509, 21.22], [3.364, 8.702, 24.678], [9.718, -0.377, 19.294], [1.776, 6.976, 22.808], [0.251, 8.362, 19.074], [8.616, 1.706, 24.678], [0.88, -0.045, 26.44], [7.502, 6.956, 24.968], [1.051, 1.992, 20.412], [3.688, 6.953, 26.493], [10.087, 8.705, 26.077], [8.2, 6.897, 20.769], [8.615, 8.708, 24.691], [3.361, 5.204, 24.677], [8.656, -0.155, 21.109], [0.843, 1.704, 24.485], [10.314, 3.43, 22.702], [7.556, -0.239, 22.889], [0.835, 5.208, 24.488], [3.367, 1.702, 24.684], [6.13, 3.46, 26.44], [5.725, 1.576, 19.852], [3.689, -0.048, 26.496], [6.132, 8.82, 22.345], [4.607, 7.783, 21.652], [7.0, 0.9, 15.106], [3.644, 4.61, 17.458], [7.503, -0.044, 24.974], [7.629, 1.352, 20.46], [8.614, 5.207, 24.687], [6.128, 6.95, 26.436], [1.87, 0.745, 19.152], [7.5, 3.457, 24.968], [4.24, 1.548, 22.725], [4.835, 1.704, 26.073], [10.299, 0.146, 22.308], [6.089, 1.71, 24.49], [9.958, 8.247, 21.262], [0.879, 6.956, 26.45], [6.09, 8.7, 24.483], [2.251, 3.453, 24.968], [2.252, -0.048, 24.969], [9.255, 1.631, 13.886], [8.985, 4.603, 18.229], [4.389, 5.376, 22.004], [6.768, 4.493, 16.826], [0.532, 7.29, 14.715], [4.18, 5.914, 19.709], [7.185, 5.755, 14.659], [8.588, 8.201, 14.847], [1.854, 7.065, 19.014], [1.861, 4.966, 15.556], [9.939, 8.24, 12.553], [9.202, 7.066, 19.015], [1.994, 4.808, 20.939], [10.191, 8.348, 16.988], [5.718, 3.905, 14.188], [2.134, 6.698, 11.31], [1.792, 9.394, 20.523], [8.218, -0.157, 17.238], [3.318, 3.197, 14.545], [5.935, 9.885, 13.456], [5.394, 7.053, 17.352], [1.862, 9.352, 15.746], [5.311, 2.422, 16.357], [5.605, 7.748, 14.758], [9.015, 0.627, 10.189], [3.192, 7.09, 15.777], [9.218, 5.944, 16.116], [8.492, 3.875, 13.173], [3.945, 8.525, 19.262], [8.407, 10.205, 12.277]]}, "run_times": ["melt and quench of 2 cells with the learned potential PET-MAD, 64 runs (174 atoms): 2,699 to 5,147 s each on 4 vCPUs (AMD EPYC, Intel Xeon).", "r²SCAN relaxation, 128 runs (174 atoms): 419 to 4,135 s each on 16 vCPUs (AMD EPYC, Intel Xeon).", "a step, with no result as it stopped with an error, 8 runs: 7 to 9 s each on 16 vCPUs (AMD EPYC, Intel Xeon)."]}